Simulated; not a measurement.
{"formula": "Ba4Mn3O10", "space_group": "Cmce", "property": "a calculation that gave no result", "of": {"calculation": "a search for hops corrected by DFT", "settings": {"ion": "Ba", "by": "interstitial", "directions": 1}}, "method": {"name": "a search for hops corrected by DFT, for the crystal as relaxed in r²SCAN+U (U = 1.7 eV on Mn)", "program": "UPET 0.3.1, and the DFT code"}, "notes": ["The remaining notes are on the crystal's structure and ground state.", "In our tests on oxides, the gap in r²SCAN with a U missed measured ones by 0.5 eV on average, and was about as often too wide as too narrow.", "r²SCAN+U can choose the wrong magnetic order, or give one to a crystal that really has none."], "caution": "The crystal's structure or ground state is in some doubt; see the notes after the results.", "structure": {"cell": {"a": 5.692, "b": 13.131, "c": 12.782}, "sites": [["Ba", "8f", 0, 0.0385, 0.3587], ["Ba", "8f", 0, 0.2442, 0.111], ["Mn", "4a", 0, 0, 0], ["Mn", "8f", 0, 0.1239, 0.8472], ["O", "8e", 0.25, 0.383, 0.25], ["O", "8f", 0, 0.0331, 0.1447], ["O", "8f", 0, 0.2384, 0.3535], ["O", "16g", 0.2193, 0.1027, 0.9619]], "relaxed_in": "r²SCAN+U (U = 1.7 eV on Mn)", "starting_structure": "a calculated one from the Materials Project"}, "ground_state": {"method": "r²SCAN+U", "program": "dft", "energy_above_hull_meV_per_atom": 0, "magnetic_order": "antiferromagnetic"}, "notes_on_the_results": {"notes": ["No barrier is given for interstitial Ba, since one candidate hop's saddle wasn't reached or wasn't sought, and the learned potential's rough energy halfway along it, 0.12 eV in this supercell, leaves open that this hop gives a lower path, once 0.05 eV is allowed for that energy's error. The search ran in the learned potential PET-OMat, in a supercell of 102 atoms that repeats every 10.8 Å, with the crystal's lattice held. The interstitial is made by adding Ba²⁺, against a uniform background charge. As the potential relaxes it, without DFT, the interstitial can rest in several forms. Form A is at (0.25, 0.67, 0.25), with 5 O at 2.44 to 2.62 Å, 2 Mn at 3.32 Å and 4 Ba at 3.05 Å. Form B, which is 0.62 eV higher, is a pair of Ba atoms 2.91 Å apart that share one Ba2 site. In r²SCAN+U, with the potential's correction for the cell's size, form A is the lowest, and form B is 0.54 eV higher. Energies are counted from the interstitial's lowest form, and the potential's values, with the same correction for the cell's size, are in brackets. Those values, all of the potential's other figures below and the lengths of the hops come from structures that the potential relaxed and DFT didn't. The interstitial's hop calculated in r²SCAN+U is one from form A to form B, in which 2 atoms move together, by 1.50 and 1.30 Å, with its saddle at 0.54 eV (0.62). The potential's own energies, on structures that it relaxed and DFT didn't, give 0.62 eV. Taken as they stand, DFT's give a path along a at 0.54 eV, which includes −0.03 eV for the cell's size, from structures that the potential relaxed and DFT didn't. That figure is at best an upper limit, and doesn't count as a value. In the supercell the potential has 0.65 eV for the saddle that limits its own easiest path, and on the same structures, with no atom moved, a second potential, MACE-MPA-0, has 0.45 eV.", "The remaining notes are on the crystal's structure and ground state.", "In rougher runs, whose k-points may differ, another magnetic order lies only 2.0 meV per Mn above the one that is given, and has a gap in r²SCAN+U that is about 0.3 eV narrower."]}, "run_times": {"this_calculation": ["The learned potential PET-OMat, relaxations and nudged elastic bands for an interstitial's hops, then single points of the smaller cell in MACE-MPA-0 (103 atoms, at least 11 paths, minima and saddles relaxed again with 307 atoms): 62 min on 16 vCPUs (Intel Xeon).", "The learned potential PET-OMat, finite-difference Hessian to precondition DFT's steps, 3 runs (103 atoms): 1.8 to 1.9 min each on 4 vCPUs (AMD EPYC), summing to 5.5 min.", "r²SCAN+U single point, 6 runs (103 atoms, 1 k-point, spin-polarised, charged cell): 22 to 29 s each on 16 vCPUs (AMD EPYC), summing to 2.5 min.", "Together these used 18 vCPU-hours."]}}